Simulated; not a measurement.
{"formula": "KLuW2O8", "space_group": "C2/c", "property": "sound speeds, the Debye temperature, and rough estimates of the thermal conductivity", "method": {"name": "Christoffel's equation for sound, starting from the crystal as relaxed in rVV10", "program": "VASP 6.6.1", "run_in": "rVV10", "by_quantity": ["Debye temperature, longitudinal speed of sound, transverse speed of sound: rVV10, from the elastic constants"], "in_general": "The elastic constants, from strained cells in the ground state's own method, give the speeds and the Debye temperature. Cahill's model gives the conductivity of a glass, and Slack's formula a rough one for the crystal, with no scattering calculated and the anharmonicity guessed from Poisson's ratio. In our test on 51 measured crystals, with r²SCAN's elastic constants, Slack's was typically off by a factor of 2.6, either way. The ground state's own program gives the stresses. Our own scripts fit the elastic constants to them, and apply the published formulas."}, "values": {"longitudinal_sound_speed_of_a_polycrystal_in_km/s": 4.52, "shear_sound_speed_of_a_polycrystal_in_km/s": 2.27, "Debye_mean_of_the_sound_speeds_in_km/s": 2.49, "highest_sound_speed_in_any_direction_in_km/s": 5.2, "lowest_sound_speed_in_any_direction_in_km/s": 1.3, "acoustic_impedance_of_a_polycrystal_in_MRayl": 33.5, "Debye_temperature_from_the_elastic_constants_in_K": 313, "least_lattice_thermal_conductivity_at_300_K_by_Cahill's_model_in_W/(m_K)": 0.82, "lattice_thermal_conductivity_at_300_K_by_Slack's_formula_in_W/(m_K)": 1.3}, "structure": {"cell": {"a": 10.767, "b": 10.341, "c": 7.564, "beta": 130.94}, "sites": [["K", "4e", 0, 0.2032, 0.25], ["Lu", "4e", 0, 0.7729, 0.25], ["W", "8f", 0.1988, 0.4994, 0.236], ["O", "8f", 0.0222, 0.3899, 0.9678], ["O", "8f", 0.1238, 0.0856, 0.6854], ["O", "8f", 0.1933, 0.4232, 0.4475], ["O", "8f", 0.2205, 0.1584, 0.1204]], "relaxed_in": "rVV10", "starting_structure": "a measured one from the Crystallography Open Database"}, "notes_on_the_results": {"notes": ["Sound, from the elastic constants by VASP's rVV10: in a polycrystal 4.52 km/s lengthwise and 2.27 in shear, from a bulk modulus of 100 GPa, a shear modulus of 38.1 GPa and a density of 7.41 g/cm³. Its acoustic impedance is 33.5 MRayl.", "The three waves' speeds in km/s are 4.20, 2.83 and 1.67 along a; 4.80, 3.03 and 1.30 along b; 4.75, 2.90 and 2.41 along c. Over all directions they range from 1.30 to 5.20.", "Debye temperature: 313 K, from a mean speed of 2.49 km/s, which is over the single crystal's directions and weights the slowest waves most.", "Cahill's model gives 0.82 W/(m K) at 300 K for the conductivity that its lattice would have as a glass, which is roughly the least that it could have.", "Slack's formula gives 1.3 W/(m K) at 300 K, for 24 atoms in the primitive cell and a Grüneisen parameter of 1.99, which is only guessed from Poisson's ratio, 0.33. No scattering of phonons was calculated."]}, "run_times": {"this_calculation": ["The learned potential PET-OMat, finite-difference Hessian to precondition DFT's relaxation, 9 runs (24 atoms): 9 to 16 s each on 4 vCPUs (AMD EPYC), summing to 2.0 min.", "VASP, rVV10 relaxation in a fixed cell for the elastic constants, 9 runs (24 atoms, 60 k-points): from 5.1 min (2 steps) to 19 min (5 steps) on 32 vCPUs (AMD EPYC), summing to 1.9 h.", "Together these used 60 vCPU-hours."]}}